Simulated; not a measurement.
{"formula": "ZrFe2", "space_group": "Fd-3m", "property": "Bader charges", "method": {"name": "r²SCAN, with Bader's analysis of the density", "program": "our DFT code", "known_error": "In our tests on over 100 crystals, our DFT code's and VASP's mean charges of an element differed by 0.01 e in the median, and by about 0.3 e at most, in perchlorates, where our DFT code's match a calculation with all the electrons."}, "notes": ["A Bader charge is not an oxidation state: in a salt it's usually smaller, and in an alloy it also counts how the atoms share the space.", "Our own script averages the atoms' charges, and gives any maximum of the density on a bond between two like atoms of a non-metal or metalloid to those atoms.", "Electrons between the atoms, as in an electride, count as an atom's unless the density has a maximum there.", "The remaining notes are on the crystal's structure and ground state.", "r²SCAN can give a metal moments that are too large, or that the real one lacks, and can choose the wrong order."], "structure": {"origin_choice": 2, "cell": {"a": 7.1}, "sites": [["Zr", "8a", 0.125, 0.125, 0.125], ["Fe", "16d", 0.5, 0.5, 0.5]], "relaxed_in": "r²SCAN", "starting_structure": "a measured one from the Crystallography Open Database"}, "values": {"mean_charges_e": {"Zr": 1.32, "Fe": -0.66}, "mean_basin_volumes_Å3": {"Zr": 14.6, "Fe": 15.1}}, "ground_state": {"method": "r²SCAN", "program": "our DFT code", "energy_above_hull_meV_per_atom": 0, "magnetic_order": "ferrimagnetic"}, "run_times": {"this_property": ["Our DFT code, r²SCAN single point with Bader charges (6 atoms, 1,024 k-points, spin-polarised): 13 s on 4 vCPUs (AMD EPYC)."]}}